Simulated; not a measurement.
{"reaction": "ZrCp2Me2 + NH3 → ZrCpMe2(NH2) + CpH", "what": "Exchange of Cp in bis(cyclopentadienyl)dimethylzirconium with NH3, in the gas", "ligands": {"Cp": "cyclopentadienyl", "Me": "methyl", "NH2": "amido"}, "about": "Each species is calculated as one uncharged molecule in vacuum, in its lowest form found, whatever its form in a real solid, liquid or vapour. Molecules are chosen to fill series, and some have never been made.", "series": ["Exchange of Cp in MCp2Me2 with NH3, in the gas", "Exchange of Cp in ZrCp2Me2 with a co-reactant, in the gas"], "method": {"program": "The DFT code, in Gaussian basis sets, with all electrons and scalar relativity (X2C).", "structures": "Shapes, conformers and spins were searched with the learned potential OrbMol-v2. The lowest few of each spin were then relaxed in PBE0-D3(BJ), which also gave the harmonic vibrations. That used x2c-TZVPPall on C and H, and the energies' basis on other atoms.", "energies": "Single points on those structures, each with a search for lower electronic states, in x2c-TZVPPall (quadruple zeta from K on) with added diffuse functions, and with no counterpoise correction. Open shells are unrestricted, and so is a singlet where that lowers it. Each species has the spin that is lowest in ωB97M-V, which is the main method. ωB97M(2) is a double hybrid.", "CCSD(T)": "On restricted Hartree–Fock orbitals, in x2c-TZVPPall, plus MP2's change on going to x2c-QZVPPall with added diffuse functions. Hf to Hg instead have cc-pwCVTZ-PP and cc-pwCVQZ-PP, with core potentials. The valence is correlated, with any shells just under it, and the rest is frozen. It isn't extrapolated to a complete basis.", "thermal_terms": "An ideal gas at 1 bar, of rigid rotors with PBE0-D3(BJ)'s unscaled harmonic vibrations. The entropy of modes under about 100 cm⁻¹ is damped by Grimme's formula. Only one conformer counts, so entropies and free energies of floppy molecules are rough. All the methods share these terms, and the spin–orbit shift.", "charges_and_bond_orders": "Intrinsic charges and spin populations come from the DFT code's own form of intrinsic atomic orbitals, and bond orders are Wiberg–Mayer indices in similar orbitals.", "spin_orbit_coupling": "Its shift is that of self-consistent two-component PBE0, in a triple-zeta basis with spin–orbit core potentials on heavy atoms. A light degenerate radical has its first-order lowering instead, and a free F, Cl or Br atom has its hydride's shift plus that lowering (an atom's from the DFT code's built-in PBE atom)."}, "check_against_measurements": "This reaction counts as unchecked, as the check had too few cases like it. On 30 measured exchange enthalpies (nearly all the mean, per ligand, of replacing all of a centre's halides, methyls or hydrides with HF or water), ωB97M-V is off by a mean of 5 kJ/mol (11%), and passes the marks that were set beforehand.", "check_of_the_search": "Of 139 random reactions that were searched again, with 2.5 times the effort and other random starts, 0 of 263 species and 2 of 32 saddles came out over 4 kJ/mol lower. The largest fall in a barrier was 41 kJ/mol (13%). The reaction enthalpies moved by a mean of 0.1 kJ/mol (0.04%). That leaves out 1 whose repeat hadn't ended.", "products_less_reactants": {"enthalpy_at_298_K_kJ_per_mol": {"ωB97M-V": 110.9, "PBE0-D3(BJ)": 109.9, "r²SCAN-D4": 104.5, "ωB97M(2)": 119.9, "CCSD(T)": 114.4}, "agreement": "The 5 values agree on its sign. They span 15 kJ/mol, or 14% of ωB97M-V's.", "its_parts_kJ_per_mol": {"ωB97M-V electronic energy": 120.6, "spin–orbit shift": 0.0, "PBE0-D3(BJ) zero-point energy": -9.9, "heating to 298 K": 0.2}, "PBE0-D3(BJ)_entropy_at_298_K_J_per_mol_K": 59, "ωB97M-V_Gibbs_energy_at_1_bar_kJ_per_mol": {"298 K": 93, "500 K": 81, "700 K": 69}, "D3(BJ)_dispersion's_part_of_PBE0's_value_kJ_per_mol": 17.0}, "barrier": {"path": "One step, in the reactant's spin, in which one molecule of the co-reactant binds to the centre, and passes a hydrogen to the leaving ligand's donor atom. No other mechanism was searched, and one may be faster. Any complex of the two reactants isn't calculated here. Where a Lewis acid meets a base such as NH3 or H2O, the barrier from their complex can be higher by 100 kJ/mol or more.", "search": "It's the lowest found in 24 tries with the learned potential OrbMol-v2, refined in PBE0-D3(BJ). Only the potential's own saddle, which lies close by, was followed downhill to both sides.", "check_against_measurements": "This kind of step is unchecked, as the check had no such case. A check on 9 measured activation energies (of β-hydride elimination from alkyls of B, Al and Ga, and of the decay of SiH4, Si2H6 and GeH4) missed its marks, as only 5 gave a saddle in PBE0. With ωB97M-V added for such saddles, 9 of the same cases give one, and ωB97M-V is off by a mean of 10 kJ/mol (6.3%), and most on Si2H6, whose saddle lies under its products. Its changes between like molecules are 83% off, and too few are clear for a verdict.", "from_the_separate_reactants_to_the_saddle_without_tunnelling": {"enthalpy_at_298_K_kJ_per_mol": {"ωB97M-V": 154.2, "PBE0-D3(BJ)": 140.4, "r²SCAN-D4": 131.8, "ωB97M(2)": 162.2, "CCSD(T)": 158.0}, "agreement": "The 5 values agree on its sign. They span 30 kJ/mol, or 20% of ωB97M-V's.", "its_parts_kJ_per_mol": {"ωB97M-V electronic energy": 167.9, "spin–orbit shift": 0.0, "PBE0-D3(BJ) zero-point energy": -10.6, "heating to 298 K": -3.0}, "PBE0-D3(BJ)_entropy_at_298_K_J_per_mol_K": -139, "ωB97M-V_Gibbs_energy_at_1_bar_kJ_per_mol": {"298 K": 196, "500 K": 225, "700 K": 255}, "D3(BJ)_dispersion's_part_of_PBE0's_value_kJ_per_mol": -12.2}, "saddle_in_PBE0-D3(BJ)": {"imaginary_wavenumber_cm⁻¹": 765, "breaking": [{"bond": "N–H", "length_Å": 1.531, "order": 0.29}, {"bond": "Zr–C", "length_Å": 3.785, "order": 0.03}], "forming": [{"bond": "C–H", "length_Å": 1.263, "order": 0.53}, {"bond": "Zr–N", "length_Å": 2.165, "order": 0.71}], "moving_hydrogen's_intrinsic_charge_e": 0.26, "centre's_intrinsic_charge_e": 1.45, "atoms_Å": "Zr 0.000 0.000 0.000; C -1.760 -0.087 -3.350; C -0.565 -0.834 -3.021; C 0.463 0.063 -2.853; C -0.010 1.377 -3.212; C -1.319 1.280 -3.577; H -2.610 -0.530 -3.856; H -0.516 -1.901 -2.856; H 1.483 -0.190 -2.603; H 0.582 2.280 -3.189; H -1.966 2.096 -3.866; C 0.692 2.430 0.015; C 0.294 2.119 1.328; C 1.211 1.183 1.855; C 2.187 0.926 0.869; C 1.859 1.687 -0.271; H 0.181 3.092 -0.667; H -0.578 2.502 1.836; H 1.169 0.744 2.838; H 3.021 0.248 0.960; H 2.403 1.700 -1.202; C 1.213 -1.879 -0.314; H 1.677 -2.217 0.618; H 1.997 -1.836 -1.076; H 0.506 -2.663 -0.619; C -0.865 -1.012 1.811; H -1.474 -1.843 1.430; H -1.520 -0.370 2.409; H -0.109 -1.441 2.474; N -2.036 0.372 -0.635; H -2.076 0.110 -2.143; H -2.727 -0.291 -0.301; H -2.434 1.291 -0.486"}}, "rates": {"method": "Transition-state theory for this one path, with no tunnelling or recrossing, for a free precursor molecule in 100 Pa of the co-reactant. It's capped where the step or its reverse would outrun the collisions of hard spheres 5 Å across. Where the two bind by over about 90 kJ/mol, most of the precursor can be held as their complex, and reacts more slowly than this. It's the forward rate alone, in the high-pressure limit, so a small molecule at a reactor's pressure can be far slower, and a surface far faster. The rates aren't checked against measurements, and an error of 10 kJ/mol changes one 8-fold at 300 °C. The methods share their entropies, whose error can be tenfold too, and isn't in the spread.", "200 °C": {"log10_of_the_rate_per_s": {"ωB97M-V": -14.4, "PBE0-D3(BJ)": -12.9, "r²SCAN-D4": -12.0, "ωB97M(2)": -15.3, "CCSD(T)": -14.9}, "spread_across_methods_in_powers_of_ten": 3.4, "in_ωB97M-V": {"set_by": "the saddle", "ΔH_kJ_per_mol": 156, "log10_of_the_prefactor_of_exp(−ΔH/RT)_per_s": 2.7}}, "300 °C": {"log10_of_the_rate_per_s": {"ωB97M-V": -11.4, "PBE0-D3(BJ)": -10.2, "r²SCAN-D4": -9.4, "ωB97M(2)": -12.2, "CCSD(T)": -11.8}, "spread_across_methods_in_powers_of_ten": 2.8, "in_ωB97M-V": {"set_by": "the saddle", "ΔH_kJ_per_mol": 157, "log10_of_the_prefactor_of_exp(−ΔH/RT)_per_s": 2.8}}, "400 °C": {"log10_of_the_rate_per_s": {"ωB97M-V": -9.3, "PBE0-D3(BJ)": -8.2, "r²SCAN-D4": -7.6, "ωB97M(2)": -9.9, "CCSD(T)": -9.6}, "spread_across_methods_in_powers_of_ten": 2.4, "in_ωB97M-V": {"set_by": "the saddle", "ΔH_kJ_per_mol": 158, "log10_of_the_prefactor_of_exp(−ΔH/RT)_per_s": 3.0}}}, "species": [{"species": "ZrCp2Me2", "name": "bis(cyclopentadienyl)dimethylzirconium", "formula": "C12H16Zr", "spin": "singlet", "starts_relaxed": {"by the learned potential": 32, "by DFT, until clearly higher": 1}, "in_PBE0-D3(BJ)": {"bonds_to_the_centre": [{"ligand": "Cp", "count": 2, "binds": "by 5 of its 5 possible donor atoms", "distances_Å": {"Zr–C": [2.502, 2.507, 2.535, 2.536, 2.544]}, "sum_of_those_bonds'_orders": 1.2, "ligand's_intrinsic_charge_e": -0.27}, {"ligand": "Me", "count": 2, "distances_Å": {"Zr–C": 2.268}, "bond_order": 0.82, "relaxed_force_constant_N_per_m": 161, "ligand's_intrinsic_charge_e": -0.38}], "angles_degrees": {"C–Zr–C": [100], "C–Zr–Cp": [105], "Cp–Zr–Cp": [133]}, "centre's_charge_e": {"intrinsic": 1.31, "Bader": 2.1}, "dipole_moment_D": 1.8, "highest_filled_level_eV": -6.81, "orbital_gap_eV": 5.77, "zero_point_energy_kJ_per_mol": 627.3, "entropy_at_298_K_J_per_mol_K": 487, "strongest_harmonic_infrared_bands_[cm⁻¹,km/mol]": [[471, 35], [497, 39], [819, 344], [1044, 47], [3098, 80]], "atoms_Å": "Zr 0.000 0.000 0.000; C -1.224 -0.955 -2.015; C 0.061 -0.595 -2.464; C 0.178 0.805 -2.368; C -1.043 1.310 -1.860; C -1.910 0.219 -1.652; H -1.606 -1.961 -1.935; H 0.828 -1.275 -2.800; H 1.040 1.391 -2.644; H -1.277 2.348 -1.682; H -2.913 0.271 -1.261; C 0.789 2.283 0.673; C 0.276 1.710 1.851; C 1.105 0.627 2.204; C 2.138 0.534 1.253; C 1.941 1.551 0.298; H 0.384 3.136 0.152; H -0.610 2.027 2.379; H 0.955 -0.036 3.043; H 2.927 -0.201 1.244; H 2.570 1.749 -0.556; C 1.049 -2.010 0.072; H 1.237 -2.284 1.116; H 2.010 -2.048 -0.450; H 0.410 -2.781 -0.369; C -1.815 -0.471 1.278; H -2.351 -1.322 0.846; H -2.535 0.347 1.379; H -1.498 -0.750 2.288"}}, {"species": "NH3", "name": "ammonia", "formula": "H3N", "smiles": "N", "spin": "singlet"}, {"species": "ZrCpMe2(NH2)", "name": "amido(cyclopentadienyl)dimethylzirconium", "formula": "C7H13NZr", "spin": "singlet", "starts_relaxed": {"by the learned potential": 32, "by DFT, until clearly higher": 3}, "in_PBE0-D3(BJ)": {"bonds_to_the_centre": [{"ligand": "Cp", "count": 1, "binds": "by 5 of its 5 possible donor atoms", "distances_Å": {"Zr–C": [2.518, 2.519, 2.523, 2.523, 2.525]}, "sum_of_those_bonds'_orders": 1.16, "ligand's_intrinsic_charge_e": -0.3}, {"ligand": "Me", "count": 2, "distances_Å": {"Zr–C": 2.243}, "bond_order": 0.82, "relaxed_force_constant_N_per_m": 169, "ligand's_intrinsic_charge_e": -0.41}, {"ligand": "NH2", "count": 1, "distances_Å": {"Zr–N": 2.037}, "bond_order": 1.06, "relaxed_force_constant_N_per_m": 289, "ligand's_intrinsic_charge_e": -0.33}], "angles_degrees": {"C–Zr–C": [104], "C–Zr–Cp": [112], "C–Zr–N": [107, 108], "Cp–Zr–N": [113]}, "centre's_charge_e": {"intrinsic": 1.45, "Bader": 2.26}, "dipole_moment_D": 1.44, "highest_filled_level_eV": -6.78, "orbital_gap_eV": 6.02, "zero_point_energy_kJ_per_mol": 464.2, "entropy_at_298_K_J_per_mol_K": 464, "strongest_harmonic_infrared_bands_[cm⁻¹,km/mol]": [[441, 53], [491, 133], [627, 74], [818, 164], [1542, 49]], "atoms_Å": "Zr 0.000 0.000 0.000; C 0.339 -1.648 -1.873; C -0.012 -0.426 -2.482; C -1.346 -0.129 -2.130; C -1.816 -1.172 -1.306; C -0.777 -2.110 -1.143; H 1.301 -2.136 -1.937; H 0.633 0.187 -3.094; H -1.904 0.745 -2.426; H -2.792 -1.224 -0.847; H -0.823 -3.013 -0.555; C -0.245 -1.188 1.887; H 0.318 -2.124 1.929; H 0.112 -0.557 2.714; H -1.296 -1.424 2.091; C -1.179 1.868 0.391; H -0.764 2.329 1.300; H -2.235 1.653 0.593; H -1.141 2.623 -0.399; N 1.963 0.528 -0.139; H 2.396 1.040 0.621; H 2.658 0.391 -0.857"}}, {"species": "CpH", "name": "cyclopentadiene", "formula": "C5H6", "smiles": "C1=CCC=C1", "spin": "singlet"}], "run_times": ["search over shapes, conformers and spins, with the learned potential OrbMol-v2, 4 runs (4 to 29 atoms): 11 to 319 s each on 4 vCPUs (AMD EPYC, Intel Xeon).", "PBE0-D3(BJ) relaxations and vibrations, in the DFT code (29 atoms): 222 s on 16 vCPUs (AMD EPYC).", "single points in four functionals, with PBE0's charges and bond orders, in the DFT code, 2 runs (29 to 33 atoms): 196 to 269 s each on 16 vCPUs (AMD EPYC).", "PBE0-D3(BJ) relaxations and vibrations, in the DFT code, 2 runs (4 to 11 atoms): 7 to 23 s each on 4 vCPUs (AMD EPYC).", "single points in four functionals, with PBE0's charges and bond orders, in the DFT code, 2 runs (4 to 11 atoms): 15 to 40 s each on 4 vCPUs (AMD EPYC).", "PBE0-D3(BJ) relaxations and vibrations, in the DFT code (22 atoms): 404 s on 8 vCPUs (AMD EPYC).", "single points in four functionals, with PBE0's charges and bond orders, in the DFT code (22 atoms): 231 s on 8 vCPUs (AMD EPYC).", "PBE0 single points without and with spin–orbit coupling, in the DFT code, 2 runs (22 to 29 atoms): 17 to 42 s each on 8 vCPUs (AMD EPYC).", "CCSD(T) in a triple-zeta basis, and MP2 in a quadruple-zeta one, in the DFT code (29 atoms): 64 s on one H200.", "PBE0 single points without and with spin–orbit coupling, in the DFT code, 2 runs (4 to 11 atoms): 3 to 6 s each on 4 vCPUs (AMD EPYC).", "CCSD(T) in a triple-zeta basis, and MP2 in a quadruple-zeta one, in the DFT code (4 atoms): 3 s on 4 vCPUs (AMD EPYC).", "CCSD(T) in a triple-zeta basis, and MP2 in a quadruple-zeta one, in the DFT code (22 atoms): 603 s on 32 vCPUs (Intel Xeon).", "CCSD(T) in a triple-zeta basis, and MP2 in a quadruple-zeta one, in the DFT code (11 atoms): 24 s on 8 vCPUs (AMD EPYC).", "search for the saddle point, with the learned potential OrbMol-v2 (33 atoms): 1,063 s on 4 vCPUs (AMD EPYC).", "PBE0-D3(BJ) saddle search and vibrations, in the DFT code (33 atoms): 373 s on 16 vCPUs (AMD EPYC).", "PBE0 single points without and with spin–orbit coupling, in the DFT code (33 atoms): 36 s on 16 vCPUs (AMD EPYC).", "CCSD(T) in a triple-zeta basis, and MP2 in a quadruple-zeta one, in the DFT code (33 atoms): 114 s on one H100."]}